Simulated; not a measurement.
{"formula": "BiIn3S6", "space_group": "P2_1/m", "property": "Seebeck coefficient against doping and temperature", "of": {"carriers": "holes"}, "method": {"name": "Boltzmann equation at a constant relaxation time, on r²SCAN's bands with spin–orbit coupling and without rVV10", "program": "The DFT code and BoltzTraP2 26.3.1", "known_error": "In our only tests with gaps over 1 eV in r²SCAN, on three oxides and TiCoSb, whose gaps reach 2.2 eV, it fell short of all 14 measured coefficients, typically by a third. Our checks add no k-points between the lines that a note describes, so a value can occasionally be off by several times what they show, above all where many bands cross near an edge, as in a supercell."}, "notes": ["Each mass is that of one parabolic band with as many holes and the same conductivity or Seebeck coefficient.", "The values without an axis are for grains of all orientations side by side. In so low a symmetry the axes are the conductivity's principal ones, which are found anew at each doping and temperature.", "While one sign of carrier conducts, the coefficient depends on how the relaxation time changes with energy, and not on its length. The second set of values has scattering in proportion to the density of states, which in doped crystals missed measurements by more, nearly always falling short, and sometimes had the wrong sign.", "The highest power factor is sought among the dopings of 10¹⁷ to 10²¹ per cm³ that give the coefficient the carriers' own sign, and leave the Fermi level within 0.5 eV of the gap.", "Doping only moves the Fermi level in the static crystal's bands, which is crude at 10²¹ per cm³. Phonon drag and polarons are left out, and whether the crystal can be so doped or so heated isn't calculated.", "The remaining notes are on the crystal's structure and ground state.", "Without spin–orbit coupling, the gap in r²SCAN+rVV10 of a compound of Pb, Bi or Po can be far wider than the real one, as it is in PbTe and Bi₂Te₃.", "With spin–orbit coupling a gap in r²SCAN+rVV10 is usually too narrow, so it needn't be nearer the real one than the gap without."], "values": {"net_doping_per_cm3": [1e+18, 1e+19, 1e+20, 1e+21], "seebeck_coefficient_microvolt_per_K": {"300 K": [604, 406, 209, 49], "600 K": [682, 484, 288, null], "900 K": [null, null, null, null]}, "seebeck_coefficient_with_scattering_by_density_of_states_microvolt_per_K": {"300 K": [578, 380, 181, -2], "600 K": [633, 434, 236, null], "900 K": [677, 482, null, null]}, "seebeck_coefficient_by_axis_microvolt_per_K": {"best conducting": {"300 K": [596, 398, 201, 49], "600 K": [675, 477, 281, null], "900 K": [null, null, null, null]}, "second": {"300 K": [613, 415, 219, 64], "600 K": [700, 501, 305, null], "900 K": [null, null, null, null]}, "third": {"300 K": [608, 409, 210, null], "600 K": [null, null, null, null], "900 K": [null, null, null, null]}}, "conductivity_over_relaxation_time_1e18_per_ohm_m_s": {"300 K": [0.013, 0.13, 1.3, 8.7], "600 K": [0.01, 0.1, 1.0, null], "900 K": [null, null, null, null]}, "conductivity_over_relaxation_time_by_axis_1e18_per_ohm_m_s": {"best conducting": {"300 K": [0.017, 0.17, 1.6, 9.8], "600 K": [0.013, 0.13, 1.2, null], "900 K": [null, null, null, null]}, "second": {"300 K": [0.011, 0.11, 1.1, 9.7], "600 K": [0.01, 0.1, 1.0, 8.7], "900 K": [null, null, null, null]}, "third": {"300 K": [0.011, 0.11, 1.1, 6.5], "600 K": [null, null, null, null], "900 K": [null, null, null, null]}}, "undoped_seebeck_coefficient_microvolt_per_K": {"900 K": null}, "undoped_seebeck_coefficient_with_scattering_by_density_of_states_microvolt_per_K": {"900 K": -579}, "undoped_seebeck_coefficient_by_axis_microvolt_per_K": {"best conducting": {"900 K": -611}, "second": {"900 K": null}, "third": {"900 K": null}}, "undoped_conductivity_over_relaxation_time_1e18_per_ohm_m_s": {"900 K": null}, "undoped_conductivity_over_relaxation_time_by_axis_1e18_per_ohm_m_s": {"best conducting": {"900 K": 0.00093}, "second": {"900 K": null}, "third": {"900 K": null}}, "undoped_carriers_of_each_sign_per_cm3": {"900 K": 1.9e+16}, "fermi_level_below_the_valence_band_top_eV": {"300 K": [-0.12, -0.06, 0.0, 0.13], "600 K": [-0.3, -0.18, -0.06, 0.1], "900 K": [-0.51, -0.33, -0.14, 0.06]}, "conductivity_mass_in_electron_masses": {"300 K": [2.2, 2.2, 2.2, 3.3], "600 K": [2.7, 2.7, 2.8, null], "900 K": [null, null, null, null]}, "seebeck_mass_in_electron_masses": {"300 K": [2.4, 2.3, 2.2, 1.7], "600 K": [null, null, null, null], "900 K": [null, null, null, null]}, "highest_power_factor_over_relaxation_time_1e10_W_per_m_K2_s": {"300 K": 5.8, "600 K": null, "900 K": null}, "doping_at_that_power_factor_per_cm3": {"300 K": 2e+20, "600 K": null, "900 K": null}, "seebeck_coefficient_at_that_power_factor_microvolt_per_K": {"300 K": 170, "600 K": null, "900 K": null}, "gap_of_these_bands_eV": 1.57}, "structure": {"cell": {"a": 10.711, "b": 3.869, "c": 12.47, "beta": 116.81}, "sites": [["Bi", "2e", 0.1004, 0.25, 0.4104], ["In", "2e", 0.2775, 0.25, 0.7884], ["In", "2e", 0.4703, 0.25, 0.3624], ["In", "2e", 0.8807, 0.25, 0.0341], ["S", "2e", 0.0267, 0.25, 0.763], ["S", "2e", 0.1518, 0.25, 0.1072], ["S", "2e", 0.4869, 0.25, 0.7484], ["S", "2e", 0.6606, 0.25, 0.5795], ["S", "2e", 0.664, 0.25, 0.0651], ["S", "2e", 0.8494, 0.25, 0.4053]], "relaxed_in": "r²SCAN+rVV10", "starting_structure": "a calculated one from the Alexandria database"}, "ground_state": {"method": "r²SCAN+rVV10", "program": "dft", "energy_above_hull_meV_per_atom": 25, "magnetic_order": "none"}, "notes_on_the_results": {"notes": ["The bands have a gap of 1.57 eV, against a gap of 1.90 eV without spin–orbit coupling.", "Within 0.3 eV of their top, the valence bands have maxima at Γ (one valley), at a point near k = (0, 0.21, 0) (2 valleys, 0.21 eV lower), at a point near k = (0.5, 0.11, 0) (2 valleys, 0.23 eV lower) and at the zone-boundary point k = (0, 0.5, 0.5) (one valley, 0.24 eV lower). Here k is in the reciprocal axes of the conventional cell. Valleys with a barrier of under 15 meV between them count as one. Where two bands cross, the interpolation can make the crossing look like a valley.", "The sums count the calculated bands' states within 1.2 eV of the band edges, with BoltzTraP2's limit on the Fermi function's argument (fd._FD_XMAX) set to 60. For the second set, our script finds the mean squared velocity at each energy in bins of 0.005 meV, on up to eight randomly shifted k-meshes.", "BoltzTraP2 interpolated the bands from 1,545 k-points that symmetry leaves distinct, and misses further points near the edges by about 1 meV. The crystal's lattice planes lie up to 11.1 Å apart, so each k-point near a band edge was put on a line of 16 across the zone, at right angles to those planes. As a check, the sums were repeated with lines of half as many, and with a Fourier series that is smoother from one line to the next, each time with other random shifts. That changes the given tables of Seebeck coefficients and conductivities by 5% or less, with a coefficient's size taken as at least 86 μV/K and at most 500. Any that it changes by over 5%, or doesn't give, is null, as is an axis's coefficient wherever its conductivity is. So is any mass or power factor that rests on one, or itself changes by over 10%, or whose best doping isn't settled.", "The undoped values hang on the gap, and the coefficient above all on the assumption that electrons and holes have the same relaxation time. At 900 K they hold only for a perfect crystal, since a real one's defects can outnumber so few carriers. At 300 and 600 K so few carriers cross the gap that they aren't given."]}, "run_times": {"this_property": ["r²SCAN single point (20 atoms, 18 k-points): 11 s on 4 vCPUs (AMD EPYC).", "r²SCAN single point (20 atoms, 84 k-points): 10 s on 16 vCPUs (AMD EPYC).", "r²SCAN single point with band energies, 3 runs (20 atoms, 18 k-points): from 8 s (bands at 28 k-points) to 13 s (bands at 72 k-points) on 16 vCPUs (AMD EPYC), summing to 32 s.", "r²SCAN+SOC single point with band energies, 3 runs (20 atoms, 18 k-points): from 23 s (bands at 28 k-points) to 82 s (bands at 105 k-points) on 16 vCPUs (AMD EPYC), summing to 2.9 min.", "r²SCAN+SOC single point with band energies, 7 runs (20 atoms, 18 k-points, bands at 189 k-points): 1.9 to 8.8 min each on 16 vCPUs (Intel Xeon), summing to 32 min.", "BoltzTraP2, band interpolation and Boltzmann transport, 3 runs (20 atoms, 19 bands): from 20 s (781 irreducible k-points) to 32 s (1,545 irreducible k-points) on 4 vCPUs (AMD EPYC), summing to 79 s.", "BoltzTraP2, band interpolation and search for valleys (20 atoms, 19 bands, 228 irreducible k-points): 4 s on 4 vCPUs (AMD EPYC).", "Together these used 9.5 vCPU-hours."]}}